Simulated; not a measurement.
{"formula": "Ti3CrCo2", "space_group": "P4/mmm", "property": "plasma frequency and Fermi velocity", "method": {"name": "r²SCAN", "program": "The DFT code and BoltzTraP2 26.3.1", "known_error": "In our tests on 28 metals, its plasma frequencies missed the measured ones by 13% in the median and were mostly too high, most of all in the magnets Fe and FeSn, at 1.7 and 2.6 times the measured."}, "notes": ["BoltzTraP2 interpolated the bands from 234 irreducible k-points. The sums over the Fermi surface are at 300 K, without spin–orbit coupling. The plasma frequency is Drude's, unscreened. All electrons are taken to have one mean free path λ, which isn't calculated. Correlations that make electrons heavier are left out.", "These are the figures of the magnetic order that is given, and can change much with that order.", "The remaining notes are on the crystal's structure and ground state.", "r²SCAN puts the magnetic metals Cr, Fe and Co too low in energy beside many of their compounds, so one that has been made can seem unstable, most of all where that element is among its competing phases.", "r²SCAN can give a metal moments that are too large, or that the real one lacks, and can choose the wrong order."], "structure": {"cell": {"a": 2.993, "c": 9.13}, "sites": [["Ti", "1a", 0, 0, 0], ["Ti", "2g", 0, 0, 0.3287], ["Cr", "1d", 0.5, 0.5, 0.5], ["Co", "2h", 0.5, 0.5, 0.1601]], "relaxed_in": "r²SCAN", "starting_structure": "a calculated one from the Alexandria database"}, "values": {"plasma_frequency_eV": 3.64, "rms_fermi_velocity_1e5_m_per_s": 3.37, "resistivity_times_mean_free_path_1e-16_ohm_m2": 13.5, "lowest_plasma_frequency_eV": 3.12, "highest_plasma_frequency_eV": 3.87, "resistivity_times_mean_free_path_along_best_axis_1e-16_ohm_m2": 12.0, "resistivity_times_mean_free_path_along_worst_axis_1e-16_ohm_m2": 18.0, "spin_polarisation_of_current_percent": 31}, "ground_state": {"method": "r²SCAN", "program": "dft", "energy_above_hull_meV_per_atom": 27, "magnetic_order": "ferrimagnetic"}, "notes_on_the_results": {"notes": ["The plasma frequency is 3.87 eV in the ab plane and 3.12 along c, with a root mean square of 3.64.", "The resistivity times λ is 12.0 × 10⁻¹⁶ Ω m² in the ab plane and 18.0 along c, with a harmonic mean of 13.5.", "The mean plasma frequency is 2.94 eV for the majority spin and 2.14 eV for the minority spin, which add in squares. In these sums the two spins have 0.52 and 0.09 states per eV and atom, with root-mean-square velocities of 2.95 and 5.14 × 10⁵ m/s. With one relaxation time, the current's spin polarisation is 31%, in favour of the majority spin."]}, "run_times": {"this_property": ["r²SCAN single point with band energies (6 atoms, 1,152 k-points, bands at 98 k-points, spin-polarised): 33 s on 4 vCPUs (Intel Xeon).", "r²SCAN single point with band energies, 2 runs (6 atoms, 1,152 k-points, spin-polarised): 10 s (bands at 234 k-points) and 15 s (bands at 320 k-points) on 16 vCPUs (AMD EPYC).", "BoltzTraP2, band interpolation and Boltzmann transport, 2 runs (6 atoms, 10 bands): 5 s (98 irreducible k-points) and 5 s (234 irreducible k-points) on 4 vCPUs (Intel Xeon).", "Together these used 9.5 vCPU-minutes."]}}